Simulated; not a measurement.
{"formula": "C6H16CoN10O8", "space_group": "P-1", "property": "band gap", "method": {"name": "HSE06, without phonons or spin–orbit coupling", "program": "dft", "known_error": "In our tests on 44 magnetic insulators of 3d metals, HSE06 missed the measured gap, mostly an edge of absorption, by 0.7 eV on average, and was usually too wide."}, "notes": ["Excitations within a partly filled d shell can absorb light far below this gap.", "Coordinates of k are in the reciprocal axes of the conventional cell.", "The remaining notes are on the crystal's structure and ground state.", "r²SCAN+rVV10 can choose the wrong magnetic order, or give one to a crystal that really has none."], "caution": "The crystal's structure or ground state is in some doubt; see the notes after the results.", "values": {"band_gap_eV": 4.93, "gap_type": "direct", "valence_top_at": "zone-boundary point k = (0, 0, 0.5)", "conduction_bottom_at": "zone-boundary point k = (0, 0, 0.5)", "least_direct_gap_eV": 4.93}, "structure": {"cell": {"a": 5.994, "b": 6.334, "c": 9.281, "alpha": 80.98, "beta": 85.09, "gamma": 77.44}, "sites": [["Co", "1a", 0, 0, 0], ["C", "2i", 0.2729, 0.2817, 0.4542], ["C", "2i", 0.4255, 0.4176, 0.2064], ["C", "2i", 0.4316, 0.7917, 0.8429], ["O", "2i", 0.1171, 0.9002, 0.2094], ["O", "2i", 0.1968, 0.2465, 0.9508], ["O", "2i", 0.2688, 0.7657, 0.9328], ["O", "2i", 0.4829, 0.9732, 0.7924], ["N", "2i", 0.0276, 0.3922, 0.282], ["N", "2i", 0.0719, 0.2364, 0.5079], ["N", "2i", 0.0721, 0.6916, 0.6021], ["N", "2i", 0.2472, 0.3776, 0.3145], ["N", "2i", 0.4652, 0.2486, 0.5247], ["H", "2i", 0.0359, 0.8719, 0.305], ["H", "2i", 0.1169, 0.377, 0.8908], ["H", "2i", 0.2478, 0.9639, 0.2215], ["H", "2i", 0.3164, 0.1712, 0.8857], ["H", "2i", 0.3483, 0.5245, 0.1118], ["H", "2i", 0.3859, 0.73, 0.5321], ["H", "2i", 0.4759, 0.1388, 0.6177], ["H", "2i", 0.4619, 0.4975, 0.7488]], "relaxed_in": "r²SCAN+rVV10", "starting_structure": "a measured one from the Crystallography Open Database"}, "ground_state": {"method": "r²SCAN+rVV10", "program": "dft", "energy_above_hull_meV_per_atom": 172, "band_gap_eV": 1.92, "magnetic_order": "ferromagnetic", "kind_of_order_is_decided_in_this_method": false}, "notes_on_the_results": {"notes": ["Both edges belong to the minority spin.", "The remaining notes are on the crystal's structure and ground state.", "Its volume ends 6% smaller than in the measured structure from which it began. The calculation leaves out thermal and zero-point expansion.", "The magnetic order is undecided, since the lowest states are too close to rank with confidence."]}, "run_times": {"this_property": ["HSE06 single point with band energies (41 atoms, 24 k-points, bands at 4 k-points, spin-polarised): 67 s on 16 vCPUs (AMD EPYC)."]}}